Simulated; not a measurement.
{"formula": "Zn3Al", "space_group": "P4/mmm", "property": "orbital make-up of the electronic states", "method": {"name": "r²SCAN, with Löwdin's projections of the states", "program": "our DFT code", "known_error": "In our tests on 61 crystals, our DFT code and VASP agreed within 0.05 eV on a centre and 1 point on a share nine times in ten, but another choice of orbitals often changes a share by 10 to 60% of itself, and typically moves a centre by 0.1 eV, or by 0.3 for an early metal's d and 0.7 for a metal's p."}, "notes": ["Our DFT code projects the states on free atoms' orbitals, made orthogonal by Löwdin's method, and our own script averages over energy, so counts and shares are approximate.", "A shell's centre is the mean energy of the middle 80% of its filled states, over all its element's atoms, and its marks are the means around their 10% and 90% points. Its count includes its share of the bonds, so a formally empty shell has one too.", "In our tests against measurement (in arXiv:1505.05245 and arXiv:2007.11150), r²SCAN put the d states of Zn and Cd 1.6 to 3.2 eV too high.", "Energies are from the Fermi level, and states are counted down to −17 eV. A shell may have gaps between its marks, so its centre is a mean and needn't be a level. Weight in a distant band can pull a mark far out, and the centre too.", "Densities of states are of both spins, and are converged to about 5%, except beside narrow peaks and in dips. Those at the Fermi level are averaged over about 0.1 eV, so beside a steep edge they take in its tail."], "caution": "Some of these results are doubtful; see the notes after them.", "values": {"filled_shells": {"Zn 3d": {"electrons_per_atom": 10.0, "centre_eV": -7.89, "lower_mark_eV": -8.5, "upper_mark_eV": -7.4}, "Al 3p": {"electrons_per_atom": 2.8, "centre_eV": -4.52, "lower_mark_eV": -8.9, "upper_mark_eV": -1.0}}, "states_at_the_fermi_level_per_eV_per_atom": 0.31, "mean_states_per_eV_per_atom_in_ranges_from_the_fermi_level": {"−1.5 to 0 eV": 0.3, "−0.3 to 0 eV": 0.3, "0 to 0.3 eV": 0.29, "0 to 1.5 eV": 0.28}, "shares_at_the_fermi_level_percent": {"Al 3p": 20, "Zn 3d": 2, "the rest": 78}, "states_at_the_fermi_level_per_eV_per_atom_of_its_element": {"Zn 3d": 0.01, "Al 3p": 0.25}}, "structure": {"cell": {"a": 2.76, "c": 7.792}, "sites": [["Zn", "1a", 0, 0, 0], ["Zn", "2h", 0.5, 0.5, 0.2443], ["Al", "1b", 0, 0, 0.5]], "relaxed_in": "r²SCAN", "starting_structure": "a calculated one from the Alexandria database"}, "ground_state": {"method": "r²SCAN", "program": "our DFT code", "energy_above_hull_meV_per_atom": 36, "magnetic_order": "none"}, "notes_on_the_results": {"notes": ["Within 1.5 eV of the Fermi level the density of states, per eV and atom and averaged over about 0.1 eV, is highest (0.31) at the Fermi level. Within 1.5 eV of the Fermi level it is lowest (0.26) at +0.95 eV.", "The rest of the states lies in shells that aren't named, such as most elements' outer s, or in no orbital, as between the atoms. At the Fermi level it is so large that the named shells are a poor description. Most metals' empty p shells aren't projected on, so their neighbours' counts and shares take in part of that weight."]}, "run_times": {"this_property": ["Our DFT code, r²SCAN single point with density of states (4 atoms, 845 k-points, 5,184-point k-mesh for the density of states): 17 s on 4 vCPUs (Intel Xeon)."]}}